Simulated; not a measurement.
{"formula": "Li4YNp3S8", "space_group": "R-3m", "property": "magnetic ground state among collinear orders", "method": {"name": "r²SCAN", "program": "dft", "known_error": "On compounds of Ce, Yb and the actinides in our tests, it told rightly whether a magnet has a net moment or is an antiferromagnet in 29 of 41, and gave moments to 30 of 43 that have no magnetic order."}, "notes": ["The moments are spins alone, and a site's is that within a sphere whose radius is about 0.4 of its atom's shortest bond.", "A label such as S1 counts that element's sites, in the structure's order.", "The values with spin–orbit coupling rest on a further run, with no atom moved and the spins started along c. All the others leave it out. A small change in an actinide's spin doesn't show that the coupling matters little.", "A partly filled 5f shell has several states in r²SCAN, and a calculation can end in one that is up to 0.1 eV per atom above the lowest, with another gap and another ranking of the magnetic orders.", "The moments on neptunium are the spins alone, without the orbital moment, which opposes the spin and is usually as large or larger. The real moments on neptunium, and their order, may be quite different, or they may vanish.", "r²SCAN puts the filled 5f levels of neptunium too high and the empty ones too low, so the real gap may be much wider than r²SCAN's.", "The ground state's two gaps alone don't show whether spin–orbit coupling has inverted the bands.", "With spin–orbit coupling a gap in r²SCAN is usually too narrow, unless the bands are inverted, so it needn't be nearer the real one than the gap without."], "caution": "Some of these results are doubtful; see the notes after them.", "values": {"magnetic_order": "ferromagnetic", "kind_of_order_is_decided_in_this_method": false, "net_moment_μB_per_formula_unit": 12.0, "magnetisation_T": 0.41, "site_moments_μB": {"Y": 0.03, "Np": 3.61, "S1": -0.04}, "with_spin_orbit": {"sizes_of_spin_moments_μB": {"Np": 3.48}, "net_spin_moment_μB_per_formula_unit": 11.62}, "without_it_on_the_same_k_points": {"sizes_of_spin_moments_μB": {"Np": 3.61}, "net_spin_moment_μB_per_formula_unit": 12.0}}, "structure": {"cell": {"a": 8.005, "c": 18.507}, "sites": [["Li", "3a", 0, 0, 0], ["Li", "9e", 0.5, 0, 0], ["Y", "3b", 0, 0, 0.5], ["Np", "9d", 0.5, 0, 0.5], ["S", "6c", 0, 0, 0.2509], ["S", "18h", 0.1636, 0.8364, 0.5841]], "relaxed_in": "r²SCAN", "starting_structure": "a calculated one from the Alexandria database"}, "ground_state": {"method": "r²SCAN", "program": "dft", "energy_above_hull_meV_per_atom": 25}, "notes_on_the_results": {"notes": ["By their coarse meshes of k-points, the list's energies can be several meV off.", "The magnetic order is undecided, since the lowest states are too close to rank with confidence. One of them has opposed spins and no net moment, and the values are for another.", "This is the lowest state found from six collinear starts. The list's distances and energies, per Np, are from rougher runs with fewer k-points, on the structure relaxed from parallel spins. With the two compared states relaxed and with the full k-points, the best other state lies 0.2 meV per Np higher. The gap depends on the order: in r²SCAN and on the same k-points, another state, with opposed spins and no net moment, has a gap that is 0.18 eV wider. The list leaves out further states, from +20 up."]}}